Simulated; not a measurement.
{"formula": "CuF2", "space_group": "P2_1/c", "property": "lattice thermal conductivity", "of": {"temperature_K": 300}, "method": {"name": "the phonons' Boltzmann equation with three-phonon, four-phonon and isotope scattering but none by spins, and wave-like tunnelling between branches, on forces from r²SCAN", "program": "The DFT code, phono3py 4.13 and FourPhonon 1.3, with our own scripts for the force constants", "known_error": "In our test of r²SCAN near 300 K on 44 crystals that are bonded in three dimensions, it lay typically 13% above single crystals' measured values and 50% above polycrystals', and one in ten was off by a factor of 2. None of those was a metal or a magnet, or held hydrogen."}, "notes": ["The conductivity is a mean over directions, for the perfect lattice as it is at 0 K, whether or not that survives to this temperature.", "The force constants were fitted to the forces in 118 randomly displaced supercells, with Born charges found by perturbation theory with PBEsol+U, on the crystal as relaxed in that, with a U of 7 eV on Cu.", "The forces are those of the antiferromagnetic state that was calculated, at 0 K. Heat that the spins carry is left out, and so is their scattering of phonons. That scattering would lower the lattice's part, above all where the spins are disordered. In our test at 300 K, MnF₂, MnO and MnTe, and NiO and Fe₂O₃ with a U, came out at 0.7 to 1.4 times their measured conductivities, but Cr₂O₃ at 3.4 times.", "The strongest bonds set the cubic forces' share, which says little of a loosely held atom.", "The carriers' medians are weighted by the heat that each mode carries, and that of the free path needn't be the product of the other two. These medians follow whichever modes still carry the heat, so more scattering can raise them.", "The carriers' speed along a direction is only its part that way, and the figures that name no direction are of the mean.", "Branches are counted from the lowest at each wavevector.", "The phonons' mesh has 2,057 wavevectors, and a listed mode's share of the heat is that of all its equivalent wavevectors together. The modes nearest Γ also stand for the longer waves that the mesh misses, so their shares, and those of the lowest frequencies, depend on the mesh.", "Tunnelling between branches is in the conductivity, and is left out of the shares of the heat and of the medians.", "The grains' walls are taken to scatter every phonon. The values by axis within one grain have the bulk crystal's tunnelling.", "The heat capacity and the diffusivity too are the vibrations' alone.", "Wavevectors q are in the reciprocal axes of the conventional cell.", "The remaining notes are on the crystal's structure and ground state.", "r²SCAN can choose the wrong magnetic order, or give one to a crystal that really has none."], "caution": "The crystal's structure or ground state is in some doubt; see the notes after the results.", "values": {"conductivity_W_per_m_K": 6.5, "conductivity_by_axis_W_per_m_K": {"a": 5.2, "b": 6.0, "c": 10}, "principal_conductivities_W_per_m_K": [3.0, 6.0, 10], "isotopically_pure_conductivity_W_per_m_K": 6.5, "conductivity_in_100_nm_grains_W_per_m_K": 5.5, "conductivity_by_axis_within_one_100_nm_grain_W_per_m_K": {"a": 4.3, "b": 5.1, "c": 8.8}, "frequency_below_which_heat_is_carried_in_100_nm_grains_cm-1": {"50%": 92, "90%": 297}, "percent_of_heat_by_the_lowest_three_branches_in_100_nm_grains": 64, "lattice_thermal_diffusivity_mm2_per_s": 2.1, "isochoric_heat_capacity_MJ_per_m3_K": 3.07, "heat_carriers": {"median_free_path_nm": 10, "median_speed_km_per_s": 2.5, "median_lifetime_ps": 3.9, "percent_of_heat_capacity_that_carries_half_the_heat": 4.2}, "heat_carriers_along_the_best_direction": {"median_speed_km_per_s": 2.2, "median_lifetime_ps": 3.6, "percent_of_heat_capacity_that_carries_half_the_heat": 3.0}, "heat_carriers_along_the_worst_direction": {"median_speed_km_per_s": 1.6, "median_lifetime_ps": 5.1, "percent_of_heat_capacity_that_carries_half_the_heat": 1.2}, "frequency_below_which_heat_is_carried_cm-1": {"50%": 83, "90%": 268}, "percent_of_heat_by_frequency_cm-1": {"0 to 50": 25, "50 to 100": 38, "100 to 150": 16, "150 to 200": 8, "200 to 250": 3, "250 to 300": 2, "300 to 350": 3, "350 to 400": 1, "over 400": 4}, "percent_of_heat_by_branch": {"1": 32, "2": 25, "3": 12, "4": 6, "5": 5, "6": 3, "7 to 18": 17}, "modes_that_carry_the_most_heat": [{"branch": 3, "at": "q = (0, 0, 1/11)", "equivalent_wavevectors": 2, "frequency_cm-1": 34, "speed_km_per_s": 5.4, "lifetime_ps": 23, "percent_of_heat": 1.1}, {"branch": 1, "at": "q = (1/17, 0, 0)", "equivalent_wavevectors": 2, "frequency_cm-1": 13, "speed_km_per_s": 1.9, "lifetime_ps": 160, "percent_of_heat": 1.1}, {"branch": 3, "at": "q = (1/17, 0, −1/11)", "equivalent_wavevectors": 2, "frequency_cm-1": 37, "speed_km_per_s": 5.6, "lifetime_ps": 18, "percent_of_heat": 1.0}, {"branch": 2, "at": "q = (1/17, 0, −1/11)", "equivalent_wavevectors": 2, "frequency_cm-1": 21, "speed_km_per_s": 3.5, "lifetime_ps": 45, "percent_of_heat": 0.9}, {"branch": 1, "at": "q = (1/17, 1/11, −1/11)", "equivalent_wavevectors": 4, "frequency_cm-1": 23, "speed_km_per_s": 2.6, "lifetime_ps": 42, "percent_of_heat": 0.9}, {"branch": 3, "at": "q = (0, 1/11, 0)", "equivalent_wavevectors": 2, "frequency_cm-1": 31, "speed_km_per_s": 4.5, "lifetime_ps": 22, "percent_of_heat": 0.9}, {"branch": 3, "at": "q = (1/17, 1/11, −1/11)", "equivalent_wavevectors": 4, "frequency_cm-1": 52, "speed_km_per_s": 5.5, "lifetime_ps": 9.4, "percent_of_heat": 0.9}, {"branch": 1, "at": "q = (1/17, 1/11, 1/11)", "equivalent_wavevectors": 4, "frequency_cm-1": 24, "speed_km_per_s": 3.4, "lifetime_ps": 25, "percent_of_heat": 0.7}], "heat_capacity_weighted_anharmonic_linewidth_percent_of_frequency": 3.0, "cubic_forces_at_classical_thermal_displacements_percent_of_harmonic": 22, "four_phonon_percent_of_heat_carrying_phonons_scattering": 13, "tunnelling_percent_of_conductivity": 5}, "structure": {"cell": {"a": 3.331, "b": 4.528, "c": 5.303, "beta": 120.58}, "sites": [["Cu", "2a", 0, 0, 0], ["F", "4e", 0.2483, 0.1993, 0.7904]], "relaxed_in": "r²SCAN", "starting_structure": "a measured one from the Crystallography Open Database"}, "ground_state": {"method": "r²SCAN", "program": "dft", "energy_above_hull_meV_per_atom": 0, "magnetic_order": "antiferromagnetic"}, "notes_on_the_results": {"notes": ["The direction of the lowest principal value lies 2° from the normal to b and c.", "The conductivity would be 16% higher without four-phonon scattering, and 2% lower in the relaxation-time approximation.", "Our own correction for the longest sound waves, which phono3py's mesh samples poorly, gives 6% of the conductivity.", "Tunnelling isn't calculated again for the mean values without four-phonon scattering, with one isotope of each element and in grains, but is held at 0.31 W/(m K).", "By the fitted force constants, the lowest optical mode at Γ is 66 cm⁻¹, with 100% of its kinetic energy on F; and the lowest mode of the waves that double the cell, at q = (1/2, 0, 0), is 71 cm⁻¹, moving the atoms mostly along c, with 65% of its kinetic energy on Cu and 35% on F.", "A separate calculation of its harmonic spectrum, by frozen waves, found no imaginary mode at its own wavevectors.", "The remaining notes are on the crystal's structure and ground state.", "Only estimates put some other structures of this formula higher, so one may still be lower. They rest partly on a stored DFT result in the DFT code's r²SCAN, and partly on a structure that a learned potential relaxed, and DFT didn't.", "Without a U, the gap in r²SCAN of a compound with moments on an open d shell can be several times too narrow."]}, "run_times": {"this_property": ["Drawing of randomly displaced supercells: 2 s on 4 vCPUs (Intel Xeon).", "r²SCAN single point, 122 runs (spin-polarised): from 12 s (36 atoms, 12 k-points) to 60 s (60 atoms, 3×3×3 k-mesh) on 16 vCPUs (AMD EPYC), summing to 52 min.", "PBEsol+U single point, 5 runs (12 atoms, spin-polarised): from 7 s (36 k-points, light settings) to 24 s (294 k-points) on 4 vCPUs (AMD EPYC), summing to 63 s.", "PBEsol+U search for the lowest filling of the orbitals, 2 runs (12 atoms, 24 k-points, spin-polarised, light settings): 6 to 12 s each on 4 vCPUs (AMD EPYC).", "PBEsol+U relaxation (12 atoms, 72 k-points, spin-polarised, 7 steps): 12 s on 16 vCPUs (AMD EPYC).", "PBEsol+U single point with band energies, 2 runs (12 atoms, 294 k-points, spin-polarised): 7 s (bands at 34 k-points) and 13 s (bands at 153 k-points) on 16 vCPUs (AMD EPYC).", "PBEsol+U DFPT permittivity and Born charges with their ground state (12 atoms, 72 k-points, spin-polarised): 64 s on 16 vCPUs (AMD EPYC).", "phono3py and FourPhonon, phonon Boltzmann transport with three-phonon scattering and randomly sampled four-phonon processes, after a fit of force constants to given forces (6 atoms, 2,057 three-phonon q-points): 5.2 min on 16 vCPUs (AMD EPYC).", "Together these used 16 vCPU-hours."]}}